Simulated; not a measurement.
{"formula": "GdTa7O19", "space_group": "P-6c2", "property": "Mössbauer parameters", "of": {"nucleus": "155Gd"}, "method": {"name": "r²SCAN", "program": "dft", "known_error": "In our tests its isomer shifts missed 17 measured ones by 0.02 mm/s on average, of a range of 0.7."}, "notes": ["The parameters are for atoms at rest. Velocities are for the γ ray of 86.5 keV. The coupling is eQVzz, for the ground level's tabulated quadrupole moment Q of +1270 mb (Stone, IAEA, INDC(NDS)-0833, 2021).", "The isomer shift is against a source in SmPd₃, from the density at the nucleus by a straight line that is fitted to the measured shifts of 17 sites. Thirteen of those sites are in closely related silicides, and none is in an oxide. In our tests on three metals, Vzz was 0.4 to 1.6 times the measured one.", "Spin–orbit coupling is left out, which can move the gradients at and beside Gd and Ta. In our tests it moved some heavy elements' by next to nothing, and Bi's in Bi₂Se₃ by over half.", "The gradients are those of the magnetic state, whose order, uneven filling of the orbitals or slight distortion can give a site a gradient or an asymmetry that the structure's symmetry forbids.", "The remaining notes are on the crystal's structure and ground state.", "In a wide-gap oxide of Ti, V, Nb, Ta, Mo or W, the gap in r²SCAN is typically 0 to 15% below the measured edge of absorption, by our tests.", "With spin–orbit coupling a gap in r²SCAN is usually too narrow, so it needn't be nearer the real one than the gap without.", "r²SCAN can choose the wrong magnetic order, or give one to a crystal that really has none."], "caution": "The crystal's structure or ground state is in some doubt; see the notes after the results.", "values": {"sites": {"Gd": {"isomer_shift_mm_per_s": 0.63, "quadrupole_coupling_mm_per_s": 0.31, "Vzz_1e21_V_per_m2": 0.7, "asymmetry": 0, "Vzz_axis": "along c (towards a neighbouring O)"}}}, "structure": {"cell": {"a": 6.219, "c": 19.933}, "sites": [["Gd", "2a", 0, 0, 0], ["Ta", "2c", "1/3", "2/3", 0], ["Ta", "12l", 0.0268, 0.3338, 0.1559], ["O", "4g", 0, 0, 0.1315], ["O", "4h", "1/3", "2/3", 0.1669], ["O", "6k", 0.044, 0.2899, 0.25], ["O", "12l", 0.0969, 0.3809, 0.0563], ["O", "12l", 0.4205, 0.0871, 0.6534]], "relaxed_in": "r²SCAN", "starting_structure": "a calculated one from the Materials Project"}, "ground_state": {"method": "r²SCAN", "program": "dft", "energy_above_hull_meV_per_atom": 0, "magnetic_order": "ferromagnetic", "kind_of_order_is_decided_in_this_method": false}, "notes_on_the_results": {"notes": ["No hyperfine field is given, since in our tests at Eu and Gd its contact part was 3 to 8 times the whole measured field.", "The remaining notes are on the crystal's structure and ground state.", "The magnetic order is undecided, since the lowest states are too close to rank with confidence.", "The ground state's band edges weren't searched for again with spin–orbit coupling, so its gap with that may be too wide."]}, "run_times": {"this_property": ["r²SCAN single point with electric field gradients (54 atoms, 72 k-points, spin-polarised): 2.6 min on 16 vCPUs (AMD EPYC)."]}}